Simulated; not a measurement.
{"formula": "Ba2LaBiO6", "space_group": "C2/m", "property": "electronic permittivity and Born charges", "method": {"name": "HSE06 perturbation theory, with the ions held, on the structure from r²SCAN", "program": "dft", "known_error": "In our tests of HSE06 on 19 crystals without moments, the electronic permittivity was typically 2% from the measured one, and at worst 35% too low."}, "notes": ["The indices and the reflectance, at normal incidence, hold well below the gap and above the vibrations, and the polarisability is by Clausius and Mossotti's relation. A single permittivity is a mean over directions, and the single index and the reflectance follow from the mean electronic permittivity. The principal indices are listed lowest first, and the birefringence is their spread.", "Tensors have x along a and y in the plane of a and b, and a Born tensor is that of the atom at its site's listed position, with a row for each direction of the field. An element's sites are numbered in the structure's order.", "The structure's stability wasn't tested in HSE06.", "The values leave out spin–orbit coupling.", "The remaining notes are on the crystal's structure and ground state.", "The gap in r²SCAN is typically 20 to 30% too narrow, by our tests."], "structure": {"cell": {"a": 10.717, "b": 6.204, "c": 6.27, "beta": 125.12}, "sites": [["Ba", "4i", 0.2475, 0, 0.7392], ["La", "2a", 0, 0, 0], ["Bi", "2d", 0, 0.5, 0.5], ["O", "4i", 0.2659, 0, 0.189], ["O", "8j", 0.0427, 0.2614, 0.3097]], "relaxed_in": "r²SCAN", "starting_structure": "a calculated one from the Materials Project"}, "values": {"electronic_permittivity": 4.15, "refractive_index": 2.04, "principal_refractive_indices": [2.03, 2.03, 2.05], "birefringence": 0.021, "reflectance_below_the_gap": 0.117, "electronic_polarisability_Å3_per_formula_unit": 20.8, "electronic_permittivity_tensor": [[4.14, 0, -0.04], [0, 4.12, 0], [-0.04, 0, 4.19]], "born_charges_e": [{"site": "Ba", "mean": 2.67, "tensor": [[2.63, 0, -0.07], [0, 2.65, 0], [-0.16, 0, 2.74]]}, {"site": "La", "mean": 4.59, "tensor": [[4.51, 0, -0.36], [0, 4.46, 0], [0.32, 0, 4.79]]}, {"site": "Bi", "mean": 5.01, "tensor": [[5.08, 0, 0.24], [0, 5.03, 0], [-0.21, 0, 4.92]]}, {"site": "O1", "mean": -2.49, "tensor": [[-2.93, 0, -0.7], [0, -1.83, 0], [-0.74, 0, -2.7]]}, {"site": "O2", "mean": -2.49, "tensor": [[-2.25, 0.51, 0.42], [0.49, -2.78, -0.65], [0.42, -0.61, -2.45]]}]}, "ground_state": {"method": "r²SCAN", "program": "dft", "energy_above_hull_meV_per_atom": 0, "magnetic_order": "none"}, "run_times": {"this_property": ["HSE06 single point (10 atoms, 3×3×3 k-mesh): 25 s on 16 vCPUs (AMD EPYC).", "HSE06 DFPT permittivity and Born charges with their ground state (10 atoms, 3×3×3 k-mesh): 2.0 min on 16 vCPUs (AMD EPYC).", "Together these used 38 vCPU-minutes."]}}